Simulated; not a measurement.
{"formula": "Cu2ZnGeTe3S", "space_group": "Cm", "property": "point defect", "of": {"defect": "Al on Zn's site"}, "method": {"name": "r²SCAN+rVV10 supercell at one k-point, searched from several starting structures in PBEsol, corrected for its size, and set against HSE06's band edges", "program": "VASP 6.6.1, with our DFT code for the band edges and the permittivity, and pydefect 0.10.1 for the correction", "known_error": "Twenty donors' levels were 0.15 eV from measured ones on average, but the seven deeper than 0.1 eV were 0.4 off and the worst 1.4; formation energies were 0.5 eV off for Schottky and Frenkel pairs, nearly all in halides, and a like calculation of neutral oxygen vacancies was 0.8 eV off; those tests had no host whose gap r²SCAN closes."}, "notes": ["Charges from +1 to −1 were calculated, in a supercell of 48 atoms whose images lie 10.9 Å apart. There, at one mean-value k-point, away from Γ, VASP relaxed ten defect structures with PBEsol, and then, with r²SCAN+rVV10, the best at each charge that the defect held. A relaxation stops, often at its first step in the second functional, once it is predicted to gain under 4 meV more in the first or 8 meV in the second, and that gain is counted. One that runs out of steps may have up to 50 meV left. The size correction (after Kumagai and Oba) uses a static permittivity of 10.8 to 11.8 by axis, from our DFT code's perturbation theory with r²SCAN. That functional gives this crystal next to no gap, so the permittivity is a rough one, from a coarse k-mesh that avoids the points of high symmetry, and with the response to a field in HSE06.", "The remaining notes are on the crystal's structure and ground state.", "r²SCAN+rVV10 puts Cu's and Ag's filled d levels too high, so such a compound's gap is typically 0.6 to 1.1 eV too narrow, and can close."], "caution": "Some of these results are doubtful; see the notes after them.", "structure": {"cell": {"a": 8.185, "b": 8.263, "c": 7.051, "beta": 124.96}, "sites": [["Cu", "4b", 0, 0.2235, 0], ["Zn", "2a", 0.4655, 0, 0.4591], ["Ge", "2a", 0.0059, 0, 0.4673], ["Te", "2a", 0.613, 0, 0.2034], ["Te", "4b", 0.1221, 0.2503, 0.7407], ["S", "2a", 0.112, 0, 0.2246]], "relaxed_in": "r²SCAN+rVV10", "starting_structure": "a calculated one from the Open Quantum Materials Database"}, "values": {"host_band_gap_eV": 0.49, "stable_charges": [1, 0], "transition_levels": [{"charges": "+1/0", "above_valence_band_eV": 0.47, "below_conduction_band_eV": 0.02, "kind": "shallow donor"}], "formation_energy_with_fermi_level_at_valence_band_top_eV": {"+1": 0.58, "0": 1.05}, "formation_energy_with_fermi_level_in_mid_gap_eV": 0.82, "growth_for_these_energies": {"favours_the_defect": "most", "chemical_potentials_from_elements_at_0_K_eV": {"Al": -1.77, "Zn": -0.93}, "in_equilibrium_with": ["the phases into which the crystal would decompose, in its place", "elemental Ge", "solid GeTe from Alexandria", "solid ZnS from the Materials Project", "solid ZnTe from the Materials Project", "solid ZnAl₂S₄ from the Materials Project"]}}, "ground_state": {"method": "r²SCAN+rVV10", "program": "our DFT code", "energy_above_hull_meV_per_atom": 61, "magnetic_order": "none"}, "notes_on_the_results": {"notes": ["Aligned by the mean electrostatic potential, HSE06's valence-band top lies 0.41 eV below r²SCAN+rVV10's, and its conduction-band bottom 0.11 eV above r²SCAN+rVV10's, whose bands overlap by 0.03 eV with the supercell's settings. Since its bands meet or nearly do, r²SCAN+rVV10's edges needn't be the same states as HSE06's, so whatever rests on them is rough. Spin–orbit coupling is left out, and may narrow that gap by up to a few tenths of an eV. Unless it is said below, a deep level stays put while those edges move, so its depth changes by that edge's shift.", "The level (+1/0) is shallow: no deeper state of its electron was found by a search that began in PBEsol, and a hydrogen-like model with a calculated band mass of 0.23 free-electron masses binds it by roughly 0.024 eV.", "At a charge of +1, it has 1 S at 2.33 Å and 3 Te at 2.65 to 2.68 Å, where Zn had 1 S at 2.37 Å and 3 Te at 2.63 to 2.68 Å.", "These energies put the crystal 61 meV per atom above its competing phases of other formulas, so it is taken as level with them, which narrows the chemical potentials' range or fixes them.", "At a charge of −1 the extra electrons spread widely from each of the search's usual starting structures that settled in PBEsol, whose conduction band lies too low. So four distorted starting structures were relaxed again at a k-point where that band lies 0.20 eV higher. None gave a settled structure with those electrons localised in the gap. A DX centre isn't ruled out.", "No growth is in equilibrium with so unstable a crystal. Its own atoms' chemical potentials are on average 0.06 eV higher than those that are used, and one element's may be many times that, which would shift the formation energies, but not the levels.", "With so narrow a gap in r²SCAN the bands are far from parabolic, so the band mass is rough, and so is a shallow level's depth. Only the nearest neighbours are listed, so longer bonds may be left out."]}, "run_times": {"this_property": ["Our DFT code, r²SCAN single point, 2 runs (8 atoms): 25 s (60 k-points) and 35 s (200 k-points) on 4 vCPUs (Intel Xeon).", "Our DFT code, r²SCAN single point with band energies, 4 runs (8 atoms): from 14 s (100 k-points, bands at 4 k-points) to 1.8 min (128 k-points, bands at 1,053 k-points) on 4 vCPUs (Intel Xeon), summing to 3.5 min.", "Our DFT code, HSE06 single point with band energies, 2 runs (8 atoms, 75 k-points): 76 s (bands at 5 k-points) and 1.9 min (bands at 3 k-points) on 16 vCPUs (AMD EPYC).", "Our DFT code, HSE06 single point (8 atoms, 75 k-points): 72 s on 16 vCPUs (AMD EPYC).", "Our DFT code, r²SCAN DFPT permittivity and Born charges with their ground state, stopped by an error (8 atoms, 45 k-points): 2.6 min on 16 vCPUs (AMD EPYC).", "Our DFT code, HSE06 DFPT permittivity and Born charges with their ground state (8 atoms, 45 k-points): 14 min on 16 vCPUs (AMD EPYC).", "Our DFT code, r²SCAN DFPT Γ-point phonons with their ground state (8 atoms, 45 k-points): 30 min on 4 vCPUs (AMD EPYC 9R45).", "pydefect, finite-size charge corrections, 9 runs: 2 s each on 4 vCPUs (AMD EPYC), summing to 18 s.", "Its runs, timed or not, include those on the perfect crystal, and any on an element, but not those behind its hull of competing phases."]}}